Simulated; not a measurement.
{"formula": "LaCuOSe", "space_group": "P4/nmm", "property": "point defect", "of": {"defect": "F on O's site"}, "method": {"name": "HSE06 supercell at one k-point, with the atoms held where r²SCAN left them after a search in PBEsol, and corrected for its size", "program": "VASP 6.6.1, with our DFT code for the band gap and the permittivities, and pydefect 0.10.1 for the correction", "known_error": "Twenty donors' levels were 0.13 eV from measured ones on average, but the eight deeper than 0.1 eV were 0.3 off and the worst 1.2."}, "notes": ["Charges from +1 to −1 were calculated, in a supercell of 64 atoms whose images lie 11.5 Å apart. There, at one mean-value k-point, away from Γ, VASP relaxed ten defect structures with PBEsol, and then, with r²SCAN, the best at each charge that the defect held. A relaxation stops, often at its first step in the second functional, once it is predicted to gain under 4 meV more in the first or 8 meV in the second, and that gain is counted. One that runs out of steps may have up to 50 meV left. The size correction (after Kumagai and Oba) uses a static permittivity of 17 to 21 by axis.", "Only the nearest neighbours are listed, so longer bonds may be left out.", "The remaining notes are on the crystal's structure and ground state.", "r²SCAN puts Cu's and Ag's filled d levels too high, so such a compound's gap is typically 0.6 to 1.1 eV too narrow, and can close."], "caution": "Some of these results are doubtful; see the notes after them.", "values": {"host_band_gap_eV": 2.71, "stable_charges": [1, 0], "further_charges_may_be_stable": true, "transition_levels": [{"charges": "+1/0", "above_valence_band_eV": 2.69, "below_conduction_band_eV": 0.02, "kind": "shallow donor"}]}, "structure": {"origin_choice": 2, "cell": {"a": 4.057, "c": 8.815}, "sites": [["La", "2c", 0.25, 0.25, 0.3596], ["Cu", "2a", 0.75, 0.25, 0], ["O", "2b", 0.75, 0.25, 0.5], ["Se", "2c", 0.25, 0.25, 0.8331]], "relaxed_in": "r²SCAN", "starting_structure": "a measured one from the Crystallography Open Database"}, "ground_state": {"method": "r²SCAN", "program": "our DFT code", "energy_above_hull_meV_per_atom": 0, "magnetic_order": "none"}, "notes_on_the_results": {"notes": ["VASP then ran HSE06 on two of the defect's structures and on the perfect cell, with the atoms held. Those are the states that were stable in r²SCAN or might become so, and the hybrid hasn't tested any other charge. The valence-band top is the perfect cell's highest level, moved by r²SCAN's step from its k-point to the true top, and the gap of 2.7 eV is HSE06's by our DFT code.", "As the Fermi level rises through the gap, the defect's charge goes from +1 to 0. (+1/0) is shallow: no deeper state of its electron was found, and a hydrogen-like model with a calculated band mass of 0.58 free-electron masses binds it by roughly 0.021 eV. No negative state was found to be stable in the gap.", "Counting from the valence-band top, the study from r²SCAN's energies, in the same gap, has (+1/0) shallow, about 0.021 eV from the conduction-band bottom by a hydrogen-like model.", "At a charge of +1, it has 4 La at 2.50 Å and 4 O at 2.82 Å, where O had 4 La at 2.38 Å and 4 O at 2.87 Å.", "In HSE06 some of the charge is in a band at a charge of 0, so that state is left out.", "Much of the conduction-band bottom lies on La, whose 4f levels r²SCAN misplaces, so the defect's levels are less sure than usual. At a charge of −1 the extra electrons spread widely from each of the search's usual starting structures that settled in PBEsol, whose conduction band lies too low. So four distorted starting structures were relaxed again at a k-point where that band lies 0.34 eV higher. The lowest structure that kept those electrons localised gave no such state back at the usual k-point, with its atoms held. A DX centre isn't ruled out.", "These further numbers aren't settled. A state at a charge of 0 isn't counted, since some of the charge is in a band. If it is counted, then by HSE06's own states, at +1 and 0, (+1/0) lies 0.02 eV inside the conduction band. The energy of so spread an electron depends on the cell. At its one k-point, the perfect crystal's lowest empty level lies 0.32 eV above the conduction-band bottom, and the electron gains up to 0.11 eV by exchange with itself.", "A shallow level's depth isn't the hybrid's own, since the model takes its mass and permittivity from the study in r²SCAN. HSE06 often makes so wide a gap too narrow, by a few tenths of an eV or, in the widest, by over 2 eV, so levels may lie further from one edge or both than is given, and one just inside the true gap may be missed."]}, "run_times": {"this_property": ["Our DFT code, r²SCAN single point (8 atoms, 64 k-points): 8 s on 4 vCPUs (AMD EPYC).", "Our DFT code, HSE06 single point with band energies (8 atoms, 64 k-points, bands at 2 k-points): 39 s on 16 vCPUs (AMD EPYC).", "Our DFT code, r²SCAN single point with band energies (8 atoms, 128 k-points, bands at 4 k-points): 8 s on 4 vCPUs (AMD EPYC).", "Our DFT code, r²SCAN DFPT Γ-point phonons, permittivity and Born charges with their ground state (8 atoms, 100 k-points, further k-points of its own for the field's response): 32 s on 16 vCPUs (AMD EPYC).", "pydefect, finite-size charge corrections, 11 runs: 2 to 4 s each on 4 vCPUs, summing to 33 s.", "Its runs, timed or not, include those on the perfect crystal, and the semilocal search for the defect's structures."]}}